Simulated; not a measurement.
{"formula": "SrTiO3", "space_group": "Imma", "property": "surface energy and band edges", "of": {"face": "(0 1 1)", "terminations": ["SrO (out of SrO2), with O at 0.13 Å beneath it as cut", "O (out of SrO2), with Ti at 1.08 Å beneath it as cut"]}, "method": {"name": "r²SCAN on a slab, with HSE06 for the band edges that are marked so", "program": "dft", "known_error": "In our tests on ten faces, ionisation energies were on average 0.4 eV off in HSE06 and 0.8 in r²SCAN, and up to 1.1 and 1.7 too low (MgO), and seven faces' affinities 0.3 and 0.4 eV off on average, and up to 0.9 and 1.2; the surface energy is untested."}, "notes": ["The cut shares one plane's atoms unevenly between the two sides, and a face that ends in a whole plane can have very different values.", "The cut breaks 30.3 Sr–O (2.70 to 2.89 Å) and 11.4 Ti–O (1.96 Å) bonds per nm², for the two new faces together.", "The slab's two sides differ, so its energy and stress are their means, and any pair of numbers is in the order of the terminations.", "The slab is bare and stoichiometric. A learned potential (PET-OMat) chose its cut and starting positions, from which r²SCAN relaxed it, with its middle held. A reconstruction may have been missed.", "The remaining notes are on the crystal's structure and ground state.", "The gap in r²SCAN is typically 20 to 30% too narrow, by our tests."], "values": {"mean_surface_energy_J_per_m2": 1.66, "ionisation_energy_eV": [5.09, 7.46], "electron_affinity_eV": [2.78, 5.15], "ionisation_energy_hse06_eV": [5.84, 8.14], "electron_affinity_hse06_eV": [2.46, 4.76], "mean_tensile_surface_stress_averaged_over_directions_N_per_m": -1.1, "outer_atoms_move_out_from_slab_middle_A": [{"O": -0.32, "Sr": -0.01}, {"O": -0.19}]}, "measured": ["Measured on SrTiO3 (perovskite, Pm-3m): electron affinity 4.1 eV (single crystal).", "Measured on SrTiO3 (Pm-3m): electron affinity 3.9 eV.", "Measured on SrTiO3 (perovskite, Pm-3m): electron affinity 4.1 eV.", "Measured on SrTiO3 (cubic perovskite, Pm-3m): ionisation energy 7.5 eV ((001) face, photoelectron spectroscopy)."], "structure": {"cell": {"a": 5.522, "b": 7.805, "c": 5.53}, "sites": [["Sr", "4e", 0, 0.25, 0.5003], ["Ti", "4a", 0, 0, 0], ["O", "4e", 0, 0.25, 0.0228], ["O", "8g", 0.25, 0.5115, 0.25]], "relaxed_in": "r²SCAN", "starting_structure": "a calculated one from the Open Quantum Materials Database", "slab": {"atoms": 50, "thickness_A": 22.6, "surface_cell": {"a": 5.52, "b": 5.52, "gamma": 120.0}}}, "ground_state": {"method": "r²SCAN", "program": "dft", "energy_above_hull_meV_per_atom": 0, "magnetic_order": "none"}, "notes_on_the_results": {"notes": ["Another cut of this face gives 1.63 J/m², as the mean of its two sides.", "The remaining notes are on the crystal's structure and ground state.", "The crystal's relaxation began in space group Pnma with 20 atoms in the primitive cell, and ended within 0.03 Å of the higher symmetry of space group Imma."]}, "run_times": {"this_property": ["The learned potential PET-OMat, first guess at the structure, which DFT may not use (10 atoms): 10 s on 4 vCPUs (AMD EPYC).", "The learned potential PET-OMat, screening and relaxations of candidate slabs, 4 runs (at most 128 atoms): from 66 s (1 face) to 11 min (12 faces) on 16 vCPUs (AMD EPYC), summing to 15 min.", "r²SCAN relaxation in a fixed cell, 8 runs (cell with vacuum): from 23 s (50 atoms, 9 k-points, 7 steps) to 3.9 min (100 atoms, 6 k-points, 15 steps) on 16 vCPUs, summing to 8.8 min.", "r²SCAN single point, 12 runs (cell with vacuum): from 21 s (30 atoms, 16 k-points) to 2.2 min (100 atoms, 12 k-points) on 16 vCPUs (Intel Xeon), summing to 10 min.", "r²SCAN single point, 7 runs: from 4 s (10 atoms, 108 k-points) to 60 s (30 atoms, 9 k-points, cell with vacuum) on 4 vCPUs, summing to 3.1 min.", "r²SCAN single point with band energies, 4 runs (cell with vacuum): from 67 s (50 atoms, 16 k-points, bands at 24 k-points) to 4.7 min (100 atoms, 12 k-points, bands at 22 k-points) on 16 vCPUs (Intel Xeon), summing to 9.9 min.", "r²SCAN single point with band energies (10 atoms, 4×4×4 k-mesh, bands at 1 k-point): 7 s on 4 vCPUs (Intel Xeon).", "HSE06 single point with band energies (10 atoms, 4×4×4 k-mesh, bands at 4 k-points): 13 s on 16 vCPUs (AMD EPYC).", "HSE06 single point, 4 runs (cell with vacuum): from 41 s (30 atoms, 9 k-points) to 2.9 min (60 atoms, 6 k-points) on 16 vCPUs (Intel Xeon), summing to 6.7 min.", "Together these used 14 vCPU-hours.", "These runs were for 4 cuts of its faces together."]}}